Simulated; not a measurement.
{"formula": "Sr3GeP4", "space_group": "Pnma", "property": "Bader charges", "method": {"name": "r²SCAN+rVV10, with Bader's analysis of the density", "program": "our DFT code", "known_error": "In our tests on over 100 crystals, our DFT code's and VASP's mean charges of an element differed by 0.01 e in the median, and by about 0.3 e at most, in perchlorates, where our DFT code's match a calculation with all the electrons."}, "notes": ["Sites are numbered by element in the order of the structure's list, and are given only where an element's atoms differ by 0.05 e or more.", "A Bader charge is not an oxidation state: in a salt it's usually smaller, and in an alloy it also counts how the atoms share the space.", "Our own script averages the atoms' charges, and gives any maximum of the density on a bond between two like atoms of a non-metal or metalloid to those atoms."], "caution": "The crystal's structure or ground state is in some doubt; see the notes after the results.", "values": {"mean_charges_e": {"Sr": 1.43, "Ge": 0.57, "P": -1.21}, "charges_of_unlike_sites_e": {"P1": -1.49, "P2": -1.41, "P3": -0.98}, "mean_basin_volumes_Å3": {"Sr": 19.8, "Ge": 16.6, "P": 30.8}}, "structure": {"cell": {"a": 8.114, "b": 10.301, "c": 9.528}, "sites": [["Sr", "4c", 0.1626, 0.25, 0.0862], ["Sr", "8d", 0.0461, 0.5493, 0.3116], ["Ge", "4c", 0.2692, 0.25, 0.5469], ["P", "4c", 0.0408, 0.25, 0.4022], ["P", "4c", 0.1975, 0.25, 0.776], ["P", "8d", 0.1235, 0.5406, 0.9669]], "relaxed_in": "r²SCAN+rVV10", "starting_structure": "a calculated one from the Alexandria database"}, "ground_state": {"method": "r²SCAN+rVV10", "program": "our DFT code", "energy_above_hull_meV_per_atom": 75, "magnetic_order": "none"}, "notes_on_the_results": {"notes": ["The remaining notes are on the crystal's structure and ground state.", "At its size, the gap in r²SCAN+rVV10 is typically 20 to 40% too narrow, by our tests, and can be under half the real one."]}, "run_times": {"this_property": ["Our DFT code, r²SCAN+rVV10 single point with Bader charges (32 atoms, 54 k-points): 15 s on 16 vCPUs (AMD EPYC)."]}}